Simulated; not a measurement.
{"formula": "CsWBr6", "space_group": "C2/c", "property": "band gap", "method": {"name": "HSE06, without phonons or spin–orbit coupling", "program": "dft", "known_error": "In our one test on a magnet of a 4d or 5d metal HSE06's gap was about 2 eV wider than the measured one, and in 44 magnetic insulators of 3d metals it missed by 0.7 eV on average."}, "notes": ["HSE06's band edges were sought on its k-mesh, at points where the ground state's bands lie at or near their edges, and where its own levels pointed to a narrower gap. So a place that symmetry doesn't fix is usually taken from those bands, and is only rough.", "Spin–orbit coupling, which is left out, may change this gap.", "An atomic sphere holds only a third to three quarters of a 4d or 5d ion's spin.", "Coordinates of k are in the reciprocal axes of the conventional cell.", "The remaining notes are on the crystal's structure and ground state.", "The magnetic orders were compared without spin–orbit coupling, which is strong on W, and can change which is lowest.", "r²SCAN+U+rVV10 can choose the wrong magnetic order, or give one to a crystal that really has none."], "caution": "The crystal's structure or ground state is in some doubt; see the notes after the results.", "values": {"band_gap_eV": 1.13, "gap_type": "indirect", "valence_top_at": "near k = (0.5, 0.17, −0.5)", "conduction_bottom_at": "Γ", "least_direct_gap_eV": 1.16, "least_direct_gap_at": "near k = (0.32, 0.23, −0.43)", "band_gap_with_spin_orbit_eV": null, "sizes_of_the_largest_moments_within_atomic_spheres_μB": {"W": 0.68}}, "structure": {"cell": {"a": 12.507, "b": 6.564, "c": 12.803, "beta": 101.48}, "sites": [["Cs", "4e", 0, 0.096, 0.25], ["W", "4c", 0.25, 0.25, 0], ["Br", "8f", 0.0773, 0.3985, 0.8971], ["Br", "8f", 0.1495, 0.0633, 0.5367], ["Br", "8f", 0.2128, 0.4138, 0.1669]], "relaxed_in": "r²SCAN+U+rVV10 (U = 3 eV on W)", "starting_structure": "a calculated one from the Alexandria database"}, "ground_state": {"method": "r²SCAN+U+rVV10", "program": "dft", "energy_above_hull_meV_per_atom": 3, "band_gap_eV": 1.09, "band_gap_with_spin_orbit_eV": 1.03, "magnetic_order": "antiferromagnetic", "kind_of_order_is_decided_in_this_method": false}, "notes_on_the_results": {"notes": ["HSE06 with spin–orbit coupling isn't set up here for magnets. The change that the coupling makes in r²SCAN+U+rVV10 would leave a gap of 1.07 eV, but what it does to this partly filled shell there needn't hold in HSE06.", "The remaining notes are on the crystal's structure and ground state.", "The magnetic order is undecided, since the lowest states are too close to rank with confidence.", "The gap depends on the order: in r²SCAN+U+rVV10 and on the same k-points, another state, with a net moment of 1.0 μB per formula unit, has a gap that is 0.21 eV narrower.", "The gap in r²SCAN+U+rVV10 may be too narrow, but a U on Mo or W can also open a gap in a crystal that is really a metal."]}, "run_times": {"this_property": ["HSE06 single point with band energies, 2 runs (16 atoms, 24 k-points, spin-polarised): 47 s (bands at 7 k-points) and 88 s (bands at 5 k-points) on 32 vCPUs.", "PBEsol+U single point, 2 runs (16 atoms, 9 k-points, spin-polarised): 18 to 25 s each on 4 vCPUs (Intel Xeon).", "PBEsol+U search for the lowest filling of the orbitals (16 atoms, 9 k-points, spin-polarised, light settings): 2.1 min on 4 vCPUs (Intel Xeon).", "Together these used 83 vCPU-minutes."]}}